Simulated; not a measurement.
{"formula": "Ti4Ni2O", "space_group": "Fd-3m", "property": "relaxed structure and ground state", "method": {"name": "PBE0", "program": "dft", "in_general": "The crystal is relaxed with density functional theory in a plane-wave PAW code, using PBE0, a hybrid functional with a quarter of exact exchange, with spin. DFT starts from a learned potential's guess (PET-MAD or PET-OMat) where that lies near the starting structure, and from the starting structure too where the guess goes far. A few collinear magnetic orders are tried wherever a moment survives, and the relaxation keeps the starting symmetry unless such an order lowers it. All this is at 0 K, for perfectly ordered crystals, without zero-point energy, spin–orbit coupling, a Hubbard U or long-range dispersion forces. Here r²SCAN relaxes each crystal first and searches its magnetic orders. PBE0 then relaxes it again on a coarser k-mesh, and its energy is corrected to the usual mesh by the change that r²SCAN shows between the two. In HSE06, where we tested it, that leaves an error of about 2 meV per atom in an insulator, and up to 20 in a metal. Where both functionals give a crystal no moments and a gap of over 0.15 eV, and r²SCAN shows that the coarser mesh displaces its structure, that is corrected in the same way.", "caveats": ["Elemental Ni's magnetic order and energy are in doubt, since its d orbitals have several states. In our tests in HSE06, a ferromagnet of lower symmetry lay 0.05 eV per atom below the cubic one that was compared."]}, "notes": ["PBE0 began from r²SCAN's result, and ran on a coarser k-mesh. Its energy is corrected to the usual mesh by the change that r²SCAN shows between the two, which in a metal leaves it uncertain by 5 to 20 meV per atom.", "Elemental Ni's magnetic order and energy are in doubt, since its d orbitals have several states. In our tests in HSE06, a ferromagnet of lower symmetry lay 0.05 eV per atom below the cubic one that was compared."], "values": {"volume_Å3_per_atom": 12.81, "density_g_per_cm3": 6.02, "band_gap_eV": 0.0, "magnetic_order": "ferromagnetic", "net_spin_moment_μB_per_formula_unit": 4.11, "largest_atomic_spin_moment_μB": 0.63}, "structure": {"origin_choice": 2, "cell": {"a": 11.278}, "sites": [["Ti", "16c", 0, 0, 0], ["Ti", "48f", 0.4411, 0.125, 0.125], ["Ni", "32e", 0.2067, 0.2067, 0.2067], ["O", "16d", 0.5, 0.5, 0.5]], "relaxed_in": "PBE0", "starting_structure": "a measured one from the Crystallography Open Database", "before_relaxation": {"space_group": "Fd-3m", "origin_choice": 2, "cell": {"a": 11.328}, "sites": [["Ti", "16c", 0, 0, 0], ["Ti", "48f", 0.437, 0.125, 0.125], ["Ni", "32e", 0.209, 0.209, 0.209], ["O", "16d", 0.5, 0.5, 0.5]]}}, "measured": ["Measured at an unlisted temperature: a = 11.328 Å (Transactions of the Metallurgical Society of AIME 227, 674, 1963; COD 1527849). The relaxed volume is 1.3% smaller. In the measured cell, the relaxed fractional coordinates put every atom within 0.05 Å of its measured place."], "notes_on_the_results": {"notes": ["Relaxed Ti₄Ni₂O: space group Fd-3m, 28 atoms in the primitive cell, 12.81 Å³ per atom, 6.02 g/cm³", "Neighbours: Ti1 has 6 Ni at 2.43 Å and 6 Ti at 2.94 Å [icosahedron]. Ti2 has 2 O at 2.10 Å (143° apart), 4 Ni (2 at 2.69 and 2 at 2.95 Å) and 10 Ti (4 at 2.93, 2 at 2.94 and 4 at 3.01 Å). Ni has 9 Ti (3 at 2.43, 3 at 2.69 and 3 at 2.95 Å) and 3 Ni at 2.61 Å. O has 6 Ti at 2.10 Å [OTi₆ octahedron].", "Formation energy: −1.115 eV per atom, from ω-Ti (space group P6/mmm; PBE0 puts this form 12 meV per atom lower than hcp Ti), fcc Ni (space group Fm-3m, antiferromagnetic in the lowest state that our search found in PBE0, unlike the real metal) and O₂ molecules.", "Magnetism: ferromagnetic, with a net moment of 4.11 μB per formula unit (μ₀M = 0.534 T). The pairs that O bridges at over 140° are Ti–O–Ti at 4.20 Å (180°). The moments within atomic spheres, whose radii are about 0.4 of each atom's shortest bond and so grow with it, are Ti1 0.07, Ti2 0.58, Ni 0.63 μB. r²SCAN searched the magnetic orders from 12 collinear starts, and its best with opposed spins was then relaxed in PBE0 too. In PBE0 that lies 18.7 meV per magnetic atom above parallel spins, give or take 28 on these k-meshes, which is too little to rank them. In r²SCAN itself, the best order with opposed spins lies 6.7 meV per magnetic atom above parallel spins.", "The d or f electrons can settle in several states. Started from orbitals that a U had ordered, they end 10 meV per atom lower than from the usual start, before PBE0 moves any atom, and that state is given. The U itself isn't in the result. In a metal so small a difference may come from the coarse k-mesh, so the other state may be the lower.", "r²SCAN had relaxed the crystal to 12.83 Å³ per atom.", "Band gap (PBE0): none, so it is a metal."]}, "run_times": {"this_calculation": ["r²SCAN single point, 4 runs (28 atoms): from 23 s (5×5×5 k-mesh, light settings) to 32 s (3×3×3 k-mesh, spin-polarised) on 4 vCPUs, summing to 1.7 min.", "r²SCAN single point, 15 runs (spin-polarised): from 9 s (28 atoms, 128 k-points, light settings) to 4.5 min (56 atoms, 256 k-points) on 16 vCPUs, summing to 17 min.", "r²SCAN relaxation, 4 runs (spin-polarised, 6 steps): from 35 s to 93 s (both of those: 28 atoms, 5×5×5 k-mesh) on 16 vCPUs, summing to 5.0 min.", "r²SCAN single point, 7 runs (28 atoms, 5×5×5 k-mesh, spin-polarised, light settings): 22 s to 2.2 min each on 16 vCPUs, summing to 7.7 min.", "PBE0 single point, 3 runs (spin-polarised): from 8.3 min (28 atoms, 32 k-points) to 38 min (56 atoms, 16 k-points) on 32 vCPUs (AMD EPYC), summing to 56 min.", "PBEsol+U single point, 8 runs (spin-polarised): from 15 s (28 atoms, 2×2×2 k-mesh) to 1.9 min (56 atoms, 4 k-points) on 4 vCPUs (Intel Xeon), summing to 5.4 min.", "PBEsol+U search for the lowest filling of the orbitals (28 atoms, 2×2×2 k-mesh, spin-polarised, light settings): 68 s on 4 vCPUs (Intel Xeon).", "PBEsol+U search for the lowest filling of the orbitals (56 atoms, 4 k-points, spin-polarised, light settings): 11 min on 16 vCPUs (AMD EPYC).", "PBE0 single point, with its SCF unconverged, 2 runs (56 atoms, 16 k-points, spin-polarised): 10 to 13 min each on 32 vCPUs (AMD EPYC).", "PBE0 relaxation, 2 runs (spin-polarised): 11 min (28 atoms, 32 k-points, 4 steps) and 2.4 h (56 atoms, 16 k-points, 7 steps) on 32 vCPUs.", "Together these used 137 vCPU-hours."]}}